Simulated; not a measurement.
{"formula": "Ag5AlCl8", "space_group": "I-4m2", "property": "Bader charges", "method": {"name": "r²SCAN+rVV10, with Bader's analysis of the density", "program": "our DFT code", "known_error": "In our tests on over 100 crystals, our DFT code's and VASP's mean charges of an element differed by 0.01 e in the median, and by about 0.3 e at most, in perchlorates, where our DFT code's match a calculation with all the electrons."}, "notes": ["Sites are numbered by element in the order of the structure's list, and are given only where an element's atoms differ by 0.05 e or more.", "A Bader charge is not an oxidation state: in a salt it's usually smaller, and in an alloy it also counts how the atoms share the space.", "Our own script averages the atoms' charges, and gives any maximum of the density on a bond between two like atoms of a non-metal or metalloid to those atoms.", "The remaining notes are on the crystal's structure and ground state.", "r²SCAN+rVV10 puts Cu's and Ag's filled d levels too high, so such a compound's gap is typically 1 to 2 eV too narrow, and can close."], "values": {"mean_charges_e": {"Ag": 0.55, "Al": 2.46, "Cl": -0.65}, "charges_of_unlike_sites_e": {"Cl1": -0.53, "Cl2": -0.77}, "mean_basin_volumes_Å3": {"Ag": 22.7, "Al": 4.6, "Cl": 31.3}}, "structure": {"cell": {"a": 8.053, "c": 11.951}, "sites": [["Ag", "2a", 0, 0, 0], ["Ag", "8h", 0.3169, 0.8169, 0.25], ["Al", "2c", 0, 0.5, 0.25], ["Cl", "8i", 0.2851, 0, 0.0864], ["Cl", "8i", 0.2719, 0, 0.6549]], "relaxed_in": "r²SCAN+rVV10", "starting_structure": "a calculated one from the Alexandria database"}, "ground_state": {"method": "r²SCAN+rVV10", "program": "our DFT code", "energy_above_hull_meV_per_atom": 102, "magnetic_order": "none"}, "notes_on_the_results": {"notes": ["The basins leave out 5% of the cell, where the density is under 0.001 electrons per bohr³."]}, "run_times": {"this_property": ["Our DFT code, r²SCAN+rVV10 single point with Bader charges (14 atoms, 5×5×5 k-mesh): 53 s on 4 vCPUs (Intel Xeon)."]}}